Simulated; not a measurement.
{"formula": "Ni2Ta9S6", "space_group": "P-62m", "property": "dilute substitutional solute", "of": {"solute": "Nb"}, "method": {"name": "r²SCAN supercell, relaxed in a fixed cell and corrected for its strain", "program": "dft", "known_error": "In pure non-magnetic metals, plain r²SCAN missed 22 measured heats of solution by 0.13 eV on average and up to 0.5, 32 changes of volume by 0.6 Å³ and up to 3.8, with transition metals' the worst, and 18 bindings with a vacancy by 0.07 eV and up to 0.2, and all three heats at saturation were 0.3 to 0.7 eV too high; no compound was checked."}, "notes": ["One atom of Nb took the place of one of Ta or S or Ni in a supercell of 51 atoms that repeats every 10.1 Å, and the atoms were relaxed in the fixed cell. Each of five unlike sites was calculated.", "An element's sites are numbered in the order in which the structure lists them.", "The values leave out spin–orbit coupling."], "values": {"replaces": "Ta", "site": ["Ta", "3f", 0.4538, 0, 0], "heat_of_solution_from_its_element_eV": -0.48, "chemical_potential_of_the_replaced_atom_for_that_heat_from_its_element_eV": -0.3, "heat_of_solution_at_saturation_eV": 0.01, "change_of_volume_Å3_per_solute_atom": 0.4}, "structure": {"cell": {"a": 10.145, "c": 3.387}, "sites": [["Ni", "2c", "1/3", "2/3", 0], ["Ta", "3f", 0.4538, 0, 0], ["Ta", "6k", 0.199, 0.737, 0.5], ["S", "3f", 0.7037, 0, 0], ["S", "3g", 0.2712, 0, 0.5]], "relaxed_in": "r²SCAN", "starting_structure": "a calculated one from the Materials Project"}, "ground_state": {"method": "r²SCAN", "program": "dft", "energy_above_hull_meV_per_atom": 0, "magnetic_order": "none"}, "notes_on_the_results": {"notes": ["Its heat of solution on Ta1 is −0.48 eV, counted from bcc Nb (space group Im-3m), so dissolving it gives off heat. That is for the growth of the host that favours the solute most, with a chemical potential, counted from the element at 0 K, of −0.30 eV for Ta, in equilibrium with solid TaNi₃ from the Materials Project and solid Ta₂S₃ (structure by analogy). The heat would be −0.36 eV on Ta2, 1.93 eV on S1, 2.44 eV on Ni and 3.22 eV on S2, in the growth that favours each. So those differences needn't be site preferences. The Nb prefers the site of Ta1 to that of S1 by 2.65 eV where the host is grown poorest in Ta, and the site of Ta1 to that of S1 by 2.21 eV where it is poorest in S or Ni. At saturation the heat on Ta1 is 0.01 eV, with chemical potentials, counted from the elements at 0 K, of −0.29 eV for Nb and −0.09 eV for Ta, in equilibrium with solid Ta₃S₂ from the Materials Project, solid Nb₃S₄ from the Materials Project and solid Ta₂Ni from the Materials Project. With little or no cost even then, it may dissolve far beyond the dilute limit, or form a compound that isn't listed.", "With the Nb on Ta1, relaxing moves the nearest atoms: 3 S by 0.01 Å outwards; 2 Ni by 0.01 Å outwards. The Nb stays on the site, and as nearest neighbours has 3 S at 2.53 Å and 2 Ni at 2.97 Å. By the cell's stress and the host's bulk modulus, each atom of Nb would swell the crystal by 0.4 Å³, or 2% of a mean atom's volume. The Nb has next to no moment.", "On Ta2 the Nb would change the volume by +0.5 Å³, and has 3 S at 2.39 to 2.52 Å and 2 Ni at 2.51 Å. On S1 it would change the volume by −6.2 Å³, ends 1.07 Å off the site, and has 2 S at 2.58 Å and 2 Ta at 2.74 Å. On Ni it would change the volume by +10.0 Å³, and has 9 Ta at 2.61 to 3.04 Å. On S2 it would change the volume by −0.4 Å³, and has 4 Ta at 2.59 to 2.78 Å.", "No site between the atoms was calculated. Each cell was relaxed again after the Nb had been pushed 0.3 Å off its place, so that no symmetry could hold it. That lowered the cell's energy by 0.05 eV for the lone Nb on S1, and the results above are for that form. A lower form may still have been missed. Zero-point motion and the entropy of vibrations are left out."]}, "run_times": {"this_property": ["Choice of a supercell: 3 s on 16 vCPUs (AMD EPYC).", "r²SCAN single point, 15 runs: from 21 s (17 atoms, 648 k-points) to 5.2 min (51 atoms, 6×6×6 k-mesh) on 16 vCPUs (AMD EPYC), summing to 26 min.", "r²SCAN relaxation in a fixed cell, 16 runs (51 atoms, 3×3×3 k-mesh): from 29 s (4 steps) to 2.4 min (8 steps) on 16 vCPUs (AMD EPYC), summing to 17 min.", "Together these used 12 vCPU-hours.", "Its runs, timed or not, include those on the perfect crystal, but not any shared ones behind its elements' energies and its competing phases."]}}